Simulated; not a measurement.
{"series": "On SnF₄(001), one Sn atom takes one acac after another", "what_changes": "their number", "about": "These values are gathered from the members' own records, and the series may have further members that aren't given here. A pair of members is compared in the methods that have both. The methods disagree on it if two put it in opposite orders, each by more than any stated margin, and it's otherwise too close to tell if one is within that margin. Signs are counted likewise. A percentage is null where the mean size is within the margin. Agreement between methods doesn't show that they're right.", "quantities": [{"quantity": "the energy to take up the last ligand from its acid, in eV", "methods_and_checks": ["A model of a step in thermal atomic layer etching. Materials and reagents are varied systematically, so this pair needn't be a known or workable etch. Each value is the energy of its equation's right side less the left, so a large positive one is a very unfavourable step. What isn't in square brackets is a gas. Each gas is the one written molecule, though some would condense or form dimers, as those of Al and Ga do strongly. Plane-wave PAW DFT, with no zero-point terms. Learned potentials proposed the structures, r²SCAN+rVV10 converged them, and any other method is a single point on those. RPBE has no dispersion term, so can put a state that dispersion binds, as it does a large adsorbed molecule, far too high. This sort missed our check against the temperatures at which chlorosilanes and TiCl₄ begin to etch fluoride powders, which tests only an order. Over 17 cases, the energy of an atom's whole removal from one flat face in r²SCAN+rVV10 put 28 of 38 like pairs (74%) in the measured order, where the mark was 75% and chance gives 50%. Those cases rest on seven slabs, and no other ligand or sort of surface was tested. With two or more ligands on the atom, one search alone can miss a far lower form. "], "members": [{"member": "1", "note": "[surface] + Hacac → [Sn with 1 acac] + HF. acac is acetylacetonate.", "r²SCAN+rVV10": -0.6, "HSE06-D3(BJ)": -0.53, "rev-vdW-DF2": -0.54, "RPBE": 0.18, "ωB97M-V": -0.68}, {"member": "2", "note": "[Sn with 1 acac] + Hacac → [Sn with 2 acac] + HF. acac is acetylacetonate.", "r²SCAN+rVV10": 0.12, "HSE06-D3(BJ)": 0.17, "rev-vdW-DF2": -0.2, "RPBE": 0.22}, {"member": "3", "note": "[Sn with 2 acac] + Hacac → [Sn with 3 acac] + HF. With 3 acac, the Sn atom has moved 4.6 Å from its site, and is already partly removed. acac is acetylacetonate. By a learned potential, the surface with 3 acac on its Sn atom and 3 F fewer is metastable by about 0.8 eV. Its own record lists a doubt.", "r²SCAN+rVV10": 0.54, "HSE06-D3(BJ)": 0.24, "rev-vdW-DF2": 0.51, "RPBE": 0.54}, {"member": "4", "note": "[Sn with 3 acac] + Hacac → [Sn with 4 acac] + HF. With 3 acac, the Sn atom has moved 4.6 Å from its site, and is already partly removed. On the surface SnC₂₀H₂₈O₈ is held as a cation, with a Bader charge of +0.8. With 4 acac, the Sn atom has moved 4.7 Å from its site, and is already partly removed. acac is acetylacetonate. By a learned potential, the surface with 3 acac on its Sn atom and 3 F fewer is metastable by about 0.8 eV. Its own record lists a doubt.", "r²SCAN+rVV10": -0.03, "HSE06-D3(BJ)": 0.1, "rev-vdW-DF2": 0.02, "RPBE": 1.43, "ωB97M-V": -0.2}], "agreement": {"margin": 0.03, "all methods but RPBE": {"on_each_member's_sign": {"agree": 2, "disagree": 2}, "on_each_pair's_order": {"agree": 5, "disagree": 1}}, "all methods": {"on_each_member's_sign": {"agree": 1, "disagree": 3}, "on_each_pair's_order": {"agree": 4, "disagree": 2}}, "HSE06-D3(BJ) against r²SCAN+rVV10": {"on_each_member's_sign": {"agree": 3, "disagree": 0, "too_close_to_tell": 1}, "on_each_pair's_order": {"agree": 6, "disagree": 0}, "mean_difference": -0.0125, "mean_absolute_difference_as_percent_of_the_mean_size": 42.6, "mean_absolute_difference_in_changes_between_members_as_percent_of_their_mean_size": 36.7}, "rev-vdW-DF2 against r²SCAN+rVV10": {"on_each_member's_sign": {"agree": 2, "disagree": 1, "too_close_to_tell": 1}, "on_each_pair's_order": {"agree": 5, "disagree": 1}, "mean_difference": -0.06, "mean_absolute_difference_as_percent_of_the_mean_size": 35.7, "mean_absolute_difference_in_changes_between_members_as_percent_of_their_mean_size": 34.2}, "ωB97M-V against r²SCAN+rVV10": {"on_each_member's_sign": {"agree": 1, "disagree": 0, "too_close_to_tell": 1}, "on_each_pair's_order": {"agree": 1, "disagree": 0}, "mean_difference": -0.125, "mean_absolute_difference_as_percent_of_the_mean_size": 39.7, "mean_absolute_difference_in_changes_between_members_as_percent_of_their_mean_size": 15.8}, "RPBE against r²SCAN+rVV10": {"on_each_member's_sign": {"agree": 2, "disagree": 1, "too_close_to_tell": 1}, "on_each_pair's_order": {"agree": 4, "disagree": 2}, "mean_difference": 0.585, "mean_absolute_difference_as_percent_of_the_mean_size": 181.4, "mean_absolute_difference_in_changes_between_members_as_percent_of_their_mean_size": 141.7}}}, {"quantity": "the energy for the atom to leave with its ligands, in eV", "methods_and_checks": ["A model of a step in thermal atomic layer etching. Materials and reagents are varied systematically, so this pair needn't be a known or workable etch. Each value is the energy of its equation's right side less the left, so a large positive one is a very unfavourable step. What isn't in square brackets is a gas. Each gas is the one written molecule, though some would condense or form dimers, as those of Al and Ga do strongly. Plane-wave PAW DFT, with no zero-point terms. Learned potentials proposed the structures, r²SCAN+rVV10 converged them, and any other method is a single point on those. RPBE has no dispersion term, so can put a state that dispersion binds, as it does a large adsorbed molecule, far too high. This sort missed our check against the temperatures at which chlorosilanes and TiCl₄ begin to etch fluoride powders, which tests only an order. Over 17 cases, the energy of an atom's whole removal from one flat face in r²SCAN+rVV10 put 28 of 38 like pairs (74%) in the measured order, where the mark was 75% and chance gives 50%. Those cases rest on seven slabs, and no other ligand or sort of surface was tested. With two or more ligands on the atom, one search alone can miss a far lower form. "], "members": [{"member": "1", "note": "[Sn with 1 acac] → [vacancy] + SnF₃(acac).", "r²SCAN+rVV10": 4.65, "HSE06-D3(BJ)": 4.11, "rev-vdW-DF2": 3.45, "RPBE": 1.14, "ωB97M-V": 4.46}, {"member": "2", "note": "[Sn with 2 acac] → [vacancy] + SnF₂(acac)₂.", "r²SCAN+rVV10": 4.0, "HSE06-D3(BJ)": 3.47, "rev-vdW-DF2": 3.26, "RPBE": 0.81}, {"member": "3", "note": "[Sn with 3 acac] → [vacancy] + SnF(acac)₃. With 3 acac, the Sn atom has moved 4.6 Å from its site, and is already partly removed. By a learned potential, the surface with 3 acac on its Sn atom and 3 F fewer is metastable by about 0.8 eV. Its own record lists a doubt.", "r²SCAN+rVV10": 4.15, "HSE06-D3(BJ)": 3.98, "rev-vdW-DF2": 3.48, "RPBE": 1.38, "ωB97M-V": 4.1}, {"member": "4", "note": "[Sn with 4 acac] → [vacancy] + Sn(acac)₄. On the surface SnC₂₀H₂₈O₈ is held as a cation, with a Bader charge of +0.8. With 4 acac, the Sn atom has moved 4.7 Å from its site, and is already partly removed. Its own record lists a doubt.", "r²SCAN+rVV10": 4.77, "HSE06-D3(BJ)": 4.54, "rev-vdW-DF2": 4.08, "RPBE": 1.25, "ωB97M-V": 4.81}], "agreement": {"margin": 0.03, "all methods but RPBE": {"on_each_member's_sign": {"agree": 4, "disagree": 0}, "on_each_pair's_order": {"agree": 5, "disagree": 0, "too_close_to_tell": 1}}, "all methods": {"on_each_member's_sign": {"agree": 4, "disagree": 0}, "on_each_pair's_order": {"agree": 4, "disagree": 2}}, "HSE06-D3(BJ) against r²SCAN+rVV10": {"on_each_member's_sign": {"agree": 4, "disagree": 0}, "on_each_pair's_order": {"agree": 6, "disagree": 0}, "mean_difference": -0.367, "mean_absolute_difference_as_percent_of_the_mean_size": 8.4, "mean_absolute_difference_in_changes_between_members_as_percent_of_their_mean_size": 50.2}, "rev-vdW-DF2 against r²SCAN+rVV10": {"on_each_member's_sign": {"agree": 4, "disagree": 0}, "on_each_pair's_order": {"agree": 5, "disagree": 0, "too_close_to_tell": 1}, "mean_difference": -0.825, "mean_absolute_difference_as_percent_of_the_mean_size": 18.8, "mean_absolute_difference_in_changes_between_members_as_percent_of_their_mean_size": 58.4}, "ωB97M-V against r²SCAN+rVV10": {"on_each_member's_sign": {"agree": 3, "disagree": 0}, "on_each_pair's_order": {"agree": 3, "disagree": 0}, "mean_difference": -0.0667, "mean_absolute_difference_as_percent_of_the_mean_size": 2.1, "mean_absolute_difference_in_changes_between_members_as_percent_of_their_mean_size": 37.1}, "RPBE against r²SCAN+rVV10": {"on_each_member's_sign": {"agree": 4, "disagree": 0}, "on_each_pair's_order": {"agree": 4, "disagree": 2}, "mean_difference": -3.25, "mean_absolute_difference_as_percent_of_the_mean_size": 73.9, "mean_absolute_difference_in_changes_between_members_as_percent_of_their_mean_size": 91.5}}}, {"quantity": "the energy of the whole removal from this site, in eV", "methods_and_checks": ["A model of a step in thermal atomic layer etching. Materials and reagents are varied systematically, so this pair needn't be a known or workable etch. Each value is the energy of its equation's right side less the left, so a large positive one is a very unfavourable step. What isn't in square brackets is a gas. Each gas is the one written molecule, though some would condense or form dimers, as those of Al and Ga do strongly. Plane-wave PAW DFT, with no zero-point terms. Learned potentials proposed the structures, r²SCAN+rVV10 converged them, and any other method is a single point on those. RPBE has no dispersion term, so can put a state that dispersion binds, as it does a large adsorbed molecule, far too high. This sort missed our check against the temperatures at which chlorosilanes and TiCl₄ begin to etch fluoride powders, which tests only an order. Over 17 cases, the energy of an atom's whole removal from one flat face in r²SCAN+rVV10 put 28 of 38 like pairs (74%) in the measured order, where the mark was 75% and chance gives 50%. Those cases rest on seven slabs, and no other ligand or sort of surface was tested. With two or more ligands on the atom, one search alone can miss a far lower form. "], "members": [{"member": "1", "note": "[surface] + Hacac → [vacancy] + SnF₃(acac) + HF.", "r²SCAN+rVV10": 4.05, "HSE06-D3(BJ)": 3.58, "rev-vdW-DF2": 2.91, "RPBE": 1.33, "ωB97M-V": 3.78}, {"member": "2", "note": "[surface] + 2 Hacac → [vacancy] + SnF₂(acac)₂ + 2 HF.", "r²SCAN+rVV10": 3.51, "HSE06-D3(BJ)": 3.11, "rev-vdW-DF2": 2.52, "RPBE": 1.22, "ωB97M-V": 3.23}, {"member": "3", "note": "[surface] + 3 Hacac → [vacancy] + SnF(acac)₃ + 3 HF. Its own record lists a doubt.", "r²SCAN+rVV10": 4.2, "HSE06-D3(BJ)": 3.86, "rev-vdW-DF2": 3.25, "RPBE": 2.32, "ωB97M-V": 3.85}, {"member": "4", "note": "[surface] + 4 Hacac → [vacancy] + Sn(acac)₄ + 4 HF. Its own record lists a doubt.", "r²SCAN+rVV10": 4.79, "HSE06-D3(BJ)": 4.52, "rev-vdW-DF2": 3.87, "RPBE": 3.62, "ωB97M-V": 4.35}], "agreement": {"margin": 0.03, "all methods but RPBE": {"on_each_member's_sign": {"agree": 4, "disagree": 0}, "on_each_pair's_order": {"agree": 6, "disagree": 0}}, "all methods": {"on_each_member's_sign": {"agree": 4, "disagree": 0}, "on_each_pair's_order": {"agree": 6, "disagree": 0}}, "HSE06-D3(BJ) against r²SCAN+rVV10": {"on_each_member's_sign": {"agree": 4, "disagree": 0}, "on_each_pair's_order": {"agree": 6, "disagree": 0}, "mean_difference": -0.37, "mean_absolute_difference_as_percent_of_the_mean_size": 8.9, "mean_absolute_difference_in_changes_between_members_as_percent_of_their_mean_size": 16.5}, "rev-vdW-DF2 against r²SCAN+rVV10": {"on_each_member's_sign": {"agree": 4, "disagree": 0}, "on_each_pair's_order": {"agree": 6, "disagree": 0}, "mean_difference": -1.0, "mean_absolute_difference_as_percent_of_the_mean_size": 24.2, "mean_absolute_difference_in_changes_between_members_as_percent_of_their_mean_size": 17.5}, "ωB97M-V against r²SCAN+rVV10": {"on_each_member's_sign": {"agree": 4, "disagree": 0}, "on_each_pair's_order": {"agree": 6, "disagree": 0}, "mean_difference": -0.335, "mean_absolute_difference_as_percent_of_the_mean_size": 8.1, "mean_absolute_difference_in_changes_between_members_as_percent_of_their_mean_size": 14.5}, "RPBE against r²SCAN+rVV10": {"on_each_member's_sign": {"agree": 4, "disagree": 0}, "on_each_pair's_order": {"agree": 6, "disagree": 0}, "mean_difference": -2.02, "mean_absolute_difference_as_percent_of_the_mean_size": 48.7, "mean_absolute_difference_in_changes_between_members_as_percent_of_their_mean_size": 126.8}}}, {"quantity": "the energy of the whole removal from the bulk crystal, in eV", "methods_and_checks": ["A model of a step in thermal atomic layer etching. Materials and reagents are varied systematically, so this pair needn't be a known or workable etch. Each value is the energy of its equation's right side less the left, so a large positive one is a very unfavourable step. What isn't in square brackets is a gas. Each gas is the one written molecule, though some would condense or form dimers, as those of Al and Ga do strongly. Plane-wave PAW DFT, with no zero-point terms. Learned potentials proposed the structures, r²SCAN+rVV10 converged them, and any other method is a single point on those. RPBE has no dispersion term, so can put a state that dispersion binds, as it does a large adsorbed molecule, far too high. This sort missed our check against the temperatures at which chlorosilanes and TiCl₄ begin to etch fluoride powders, which tests only an order. Over 17 cases, the energy of an atom's whole removal from one flat face in r²SCAN+rVV10 put 28 of 38 like pairs (74%) in the measured order, where the mark was 75% and chance gives 50%. Those cases rest on seven slabs, and no other ligand or sort of surface was tested. With two or more ligands on the atom, one search alone can miss a far lower form. "], "members": [{"member": "1", "note": "[Sn's share of the crystal] + Hacac → SnF₃(acac) + HF.", "r²SCAN+rVV10": 1.61, "HSE06-D3(BJ)": 1.28, "rev-vdW-DF2": 1.1, "RPBE": 0.15, "ωB97M-V": 1.44}, {"member": "2", "note": "[Sn's share of the crystal] + 2 Hacac → SnF₂(acac)₂ + 2 HF.", "r²SCAN+rVV10": 1.08, "HSE06-D3(BJ)": 0.81, "rev-vdW-DF2": 0.71, "RPBE": 0.04, "ωB97M-V": 0.89}, {"member": "3", "note": "[Sn's share of the crystal] + 3 Hacac → SnF(acac)₃ + 3 HF. Its own record lists a doubt.", "r²SCAN+rVV10": 1.77, "HSE06-D3(BJ)": 1.56, "rev-vdW-DF2": 1.43, "RPBE": 1.15, "ωB97M-V": 1.51}, {"member": "4", "note": "[Sn's share of the crystal] + 4 Hacac → Sn(acac)₄ + 4 HF. Its own record lists a doubt.", "r²SCAN+rVV10": 2.36, "HSE06-D3(BJ)": 2.22, "rev-vdW-DF2": 2.06, "RPBE": 2.44, "ωB97M-V": 2.01}], "agreement": {"margin": 0.03, "all methods but RPBE": {"on_each_member's_sign": {"agree": 4, "disagree": 0}, "on_each_pair's_order": {"agree": 6, "disagree": 0}}, "all methods": {"on_each_member's_sign": {"agree": 4, "disagree": 0}, "on_each_pair's_order": {"agree": 6, "disagree": 0}}, "HSE06-D3(BJ) against r²SCAN+rVV10": {"on_each_member's_sign": {"agree": 4, "disagree": 0}, "on_each_pair's_order": {"agree": 6, "disagree": 0}, "mean_difference": -0.237, "mean_absolute_difference_as_percent_of_the_mean_size": 13.9, "mean_absolute_difference_in_changes_between_members_as_percent_of_their_mean_size": 15.8}, "rev-vdW-DF2 against r²SCAN+rVV10": {"on_each_member's_sign": {"agree": 4, "disagree": 0}, "on_each_pair's_order": {"agree": 6, "disagree": 0}, "mean_difference": -0.38, "mean_absolute_difference_as_percent_of_the_mean_size": 22.3, "mean_absolute_difference_in_changes_between_members_as_percent_of_their_mean_size": 16.5}, "ωB97M-V against r²SCAN+rVV10": {"on_each_member's_sign": {"agree": 4, "disagree": 0}, "on_each_pair's_order": {"agree": 6, "disagree": 0}, "mean_difference": -0.243, "mean_absolute_difference_as_percent_of_the_mean_size": 14.2, "mean_absolute_difference_in_changes_between_members_as_percent_of_their_mean_size": 15.2}, "RPBE against r²SCAN+rVV10": {"on_each_member's_sign": {"agree": 4, "disagree": 0}, "on_each_pair's_order": {"agree": 6, "disagree": 0}, "mean_difference": -0.76, "mean_absolute_difference_as_percent_of_the_mean_size": 46.9, "mean_absolute_difference_in_changes_between_members_as_percent_of_their_mean_size": 126.0}}}, {"quantity": "the energy to take up the last ligand from another reagent, in eV", "methods_and_checks": ["A model of a step in thermal atomic layer etching. Materials and reagents are varied systematically, so this pair needn't be a known or workable etch. Each value is the energy of its equation's right side less the left, so a large positive one is a very unfavourable step. What isn't in square brackets is a gas. Each gas is the one written molecule, though some would condense or form dimers, as those of Al and Ga do strongly. Plane-wave PAW DFT, with no zero-point terms. Learned potentials proposed the structures, r²SCAN+rVV10 converged them, and any other method is a single point on those. RPBE has no dispersion term, so can put a state that dispersion binds, as it does a large adsorbed molecule, far too high. This sort missed our check against the temperatures at which chlorosilanes and TiCl₄ begin to etch fluoride powders, which tests only an order. Over 17 cases, the energy of an atom's whole removal from one flat face in r²SCAN+rVV10 put 28 of 38 like pairs (74%) in the measured order, where the mark was 75% and chance gives 50%. Those cases rest on seven slabs, and no other ligand or sort of surface was tested. With two or more ligands on the atom, one search alone can miss a far lower form. "], "members": [{"member": "1", "note": "[surface] + Sn(acac)₂ → [Sn with 1 acac] + SnF(acac).", "r²SCAN+rVV10": -0.83, "HSE06-D3(BJ)": -0.76, "rev-vdW-DF2": -0.8, "RPBE": -0.38, "ωB97M-V": -0.83}, {"member": "2", "note": "[Sn with 1 acac] + Sn(acac)₂ → [Sn with 2 acac] + SnF(acac).", "r²SCAN+rVV10": -0.11, "HSE06-D3(BJ)": -0.06, "rev-vdW-DF2": -0.46, "RPBE": -0.35}, {"member": "3", "note": "[Sn with 2 acac] + Sn(acac)₂ → [Sn with 3 acac] + SnF(acac). With 3 acac, the Sn atom has moved 4.6 Å from its site, and is already partly removed. By a learned potential, the surface with 3 acac on its Sn atom and 3 F fewer is metastable by about 0.8 eV. Its own record lists a doubt.", "r²SCAN+rVV10": 0.31, "HSE06-D3(BJ)": 0.01, "rev-vdW-DF2": 0.24, "RPBE": -0.03}, {"member": "4", "note": "[Sn with 3 acac] + Sn(acac)₂ → [Sn with 4 acac] + SnF(acac). With 3 acac, the Sn atom has moved 4.6 Å from its site, and is already partly removed. On the surface SnC₂₀H₂₈O₈ is held as a cation, with a Bader charge of +0.8. With 4 acac, the Sn atom has moved 4.7 Å from its site, and is already partly removed. By a learned potential, the surface with 3 acac on its Sn atom and 3 F fewer is metastable by about 0.8 eV. Its own record lists a doubt.", "r²SCAN+rVV10": -0.26, "HSE06-D3(BJ)": -0.13, "rev-vdW-DF2": -0.24, "RPBE": 0.86, "ωB97M-V": -0.35}], "agreement": {"margin": 0.03, "all methods but RPBE": {"on_each_member's_sign": {"agree": 3, "disagree": 0, "too_close_to_tell": 1}, "on_each_pair's_order": {"agree": 5, "disagree": 1}}, "all methods": {"on_each_member's_sign": {"agree": 2, "disagree": 1, "too_close_to_tell": 1}, "on_each_pair's_order": {"agree": 3, "disagree": 2, "too_close_to_tell": 1}}, "HSE06-D3(BJ) against r²SCAN+rVV10": {"on_each_member's_sign": {"agree": 3, "disagree": 0, "too_close_to_tell": 1}, "on_each_pair's_order": {"agree": 6, "disagree": 0}, "mean_difference": -0.0125, "mean_absolute_difference_as_percent_of_the_mean_size": 36.4, "mean_absolute_difference_in_changes_between_members_as_percent_of_their_mean_size": 36.7}, "rev-vdW-DF2 against r²SCAN+rVV10": {"on_each_member's_sign": {"agree": 4, "disagree": 0}, "on_each_pair's_order": {"agree": 5, "disagree": 1}, "mean_difference": -0.0925, "mean_absolute_difference_as_percent_of_the_mean_size": 31.1, "mean_absolute_difference_in_changes_between_members_as_percent_of_their_mean_size": 34.5}, "ωB97M-V against r²SCAN+rVV10": {"on_each_member's_sign": {"agree": 2, "disagree": 0}, "on_each_pair's_order": {"agree": 1, "disagree": 0}, "mean_difference": -0.045, "mean_absolute_difference_as_percent_of_the_mean_size": 8.3, "mean_absolute_difference_in_changes_between_members_as_percent_of_their_mean_size": 15.8}, "RPBE against r²SCAN+rVV10": {"on_each_member's_sign": {"agree": 2, "disagree": 1, "too_close_to_tell": 1}, "on_each_pair's_order": {"agree": 3, "disagree": 2, "too_close_to_tell": 1}, "mean_difference": 0.248, "mean_absolute_difference_as_percent_of_the_mean_size": 142.4, "mean_absolute_difference_in_changes_between_members_as_percent_of_their_mean_size": 142.0}}}, {"quantity": "the energy of the whole removal from this site by that reagent, in eV", "methods_and_checks": ["A model of a step in thermal atomic layer etching. Materials and reagents are varied systematically, so this pair needn't be a known or workable etch. Each value is the energy of its equation's right side less the left, so a large positive one is a very unfavourable step. What isn't in square brackets is a gas. Each gas is the one written molecule, though some would condense or form dimers, as those of Al and Ga do strongly. Plane-wave PAW DFT, with no zero-point terms. Learned potentials proposed the structures, r²SCAN+rVV10 converged them, and any other method is a single point on those. RPBE has no dispersion term, so can put a state that dispersion binds, as it does a large adsorbed molecule, far too high. This sort missed our check against the temperatures at which chlorosilanes and TiCl₄ begin to etch fluoride powders, which tests only an order. Over 17 cases, the energy of an atom's whole removal from one flat face in r²SCAN+rVV10 put 28 of 38 like pairs (74%) in the measured order, where the mark was 75% and chance gives 50%. Those cases rest on seven slabs, and no other ligand or sort of surface was tested. With two or more ligands on the atom, one search alone can miss a far lower form. "], "members": [{"member": "1", "note": "[surface] + Sn(acac)₂ → [vacancy] + SnF₃(acac) + SnF(acac).", "r²SCAN+rVV10": 3.82, "HSE06-D3(BJ)": 3.35, "rev-vdW-DF2": 2.65, "RPBE": 0.76, "ωB97M-V": 3.63}, {"member": "2", "note": "[surface] + 2 Sn(acac)₂ → [vacancy] + SnF₂(acac)₂ + 2 SnF(acac).", "r²SCAN+rVV10": 3.06, "HSE06-D3(BJ)": 2.65, "rev-vdW-DF2": 1.99, "RPBE": 0.08, "ωB97M-V": 2.93}, {"member": "3", "note": "[surface] + 3 Sn(acac)₂ → [vacancy] + SnF(acac)₃ + 3 SnF(acac). Its own record lists a doubt.", "r²SCAN+rVV10": 3.52, "HSE06-D3(BJ)": 3.17, "rev-vdW-DF2": 2.46, "RPBE": 0.63, "ωB97M-V": 3.41}, {"member": "4", "note": "[surface] + 4 Sn(acac)₂ → [vacancy] + Sn(acac)₄ + 4 SnF(acac). Its own record lists a doubt.", "r²SCAN+rVV10": 3.88, "HSE06-D3(BJ)": 3.61, "rev-vdW-DF2": 2.82, "RPBE": 1.35, "ωB97M-V": 3.76}], "agreement": {"margin": 0.03, "all methods but RPBE": {"on_each_member's_sign": {"agree": 4, "disagree": 0}, "on_each_pair's_order": {"agree": 6, "disagree": 0}}, "all methods": {"on_each_member's_sign": {"agree": 4, "disagree": 0}, "on_each_pair's_order": {"agree": 6, "disagree": 0}}, "HSE06-D3(BJ) against r²SCAN+rVV10": {"on_each_member's_sign": {"agree": 4, "disagree": 0}, "on_each_pair's_order": {"agree": 6, "disagree": 0}, "mean_difference": -0.375, "mean_absolute_difference_as_percent_of_the_mean_size": 10.5, "mean_absolute_difference_in_changes_between_members_as_percent_of_their_mean_size": 23.9}, "rev-vdW-DF2 against r²SCAN+rVV10": {"on_each_member's_sign": {"agree": 4, "disagree": 0}, "on_each_pair's_order": {"agree": 6, "disagree": 0}, "mean_difference": -1.09, "mean_absolute_difference_as_percent_of_the_mean_size": 30.5, "mean_absolute_difference_in_changes_between_members_as_percent_of_their_mean_size": 12.3}, "ωB97M-V against r²SCAN+rVV10": {"on_each_member's_sign": {"agree": 4, "disagree": 0}, "on_each_pair's_order": {"agree": 6, "disagree": 0}, "mean_difference": -0.137, "mean_absolute_difference_as_percent_of_the_mean_size": 3.9, "mean_absolute_difference_in_changes_between_members_as_percent_of_their_mean_size": 9.1}, "RPBE against r²SCAN+rVV10": {"on_each_member's_sign": {"agree": 4, "disagree": 0}, "on_each_pair's_order": {"agree": 6, "disagree": 0}, "mean_difference": -2.86, "mean_absolute_difference_as_percent_of_the_mean_size": 80.3, "mean_absolute_difference_in_changes_between_members_as_percent_of_their_mean_size": 60.9}}}]}